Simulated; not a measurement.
{"material": "amorphous Zr₀.₉Sc₀.₁O₁.₉₅ on GaN", "family": "amorphous insulators on GaN and silicon carbide", "design": {"channel": "GaN", "host": "Zr", "guest": "Sc", "share": 0.1, "nitrogen": 0}, "what": "one periodic stack of amorphous Zr₀.₉Sc₀.₁O₁.₉₅ and GaN(0001), with two interfaces", "formula": "Ga120Sc4Zr32H18N120O79", "method": "Quenched from the melt with the learned potential PET-MAD, and partly relaxed in r²SCAN with the channel's inner planes held. The barriers use this stack's line-up, HSE06 edges for the channel, and dielectric-dependent PBE0 edges for the vibrating glass. The channel is two mirrored halves, whose backs are capped with hydrogen and face each other across a gap.", "check_against_measurements": {"summary": "Barriers for holes were compared with 18 photoemission values from three groups, mostly of simple oxides on GaN. A change of insulator within one group's values was 0.63 eV off, against 1.03 eV for predicting no change, but among the metal oxides alone it was hardly better than predicting no change. Barriers for electrons failed the same check (1.6 eV off, no better than no change), and oxynitrides, the interface's own dipole and the other properties are unchecked.", "properties": {"barrier for holes": {"bar": "missed, with an error in a change of 0.63 eV, where 0.5 was allowed and predicting no change gives 1.03", "least_change_taken_as_resolved": "0.65 eV"}}, "failed": {"barrier for electrons": "an error in a change of 1.63 eV, against a bar of 0.50 and 1.60 for predicting no change"}}, "known_limit": "Against 12 measured cases on GaN and SiC, ten of this method's conduction edges were within about 0.8 eV, as often high as low. MgO's was about 3 eV too low, and that of an oxide of Al and Ti 1.5 eV too high. So a change in the barrier for electrons between insulators was no better than predicting none.", "caveats": ["By our own rule, a cell is partly crystallised if its cations' strongest Bragg peak is over half a perfect crystal's. Glassy ones have 0.15 to 0.4 of it, and some lie between.", "The hybrid's gaps of these glasses can miss those of real films by about 2 eV either way. Silica's is 9.9 eV against a measured 8.9 (Afanas'ev and Stesmans, 2000), and MgO's barriers on GaN are 2.3 eV for holes and 0.1 for electrons, against a measured 1.2 and 2.8 (Supardan and colleagues, 2019)."], "against_photoemission": "This very pair wasn't compared. In the check's ZrO₂ on GaN, the insulator's conduction edge over the channel's valence edge is 0.32 eV below one group's measured value, and the barrier for holes is 0.75 eV above one group's measured value. This design may miss by another amount.", "quench_ps": 13.8, "partly_crystallised": false, "strongest_bragg_peak_of_the_cations": 0.339, "barriers_ev": {"electrons": 1.565, "holes": 0.901}, "r2scan_gap_at_one_k_point_ev": 2.369, "largest_force_left_ev_angstrom": 0.1, "structure_from_learned_potential": {"lattice_angstrom": [[9.567, 5.524, 0.0], [-9.567, 5.524, 0.0], [0.0, 0.0, 45.15]], "sites_fractional": [["Ga", 0.001, 0.5027, 0.6134], ["Ga", 0.1697, 0.839, 0.6202], ["Ga", 0.9996, 0.0008, 0.6231], ["Ga", 0.167, 0.3327, 0.6217], ["Ga", 0.3387, 0.6749, 0.6219], ["Ga", 0.3336, 0.1703, 0.6224], ["Ga", 0.5033, 0.5032, 0.6232], ["Ga", 0.6664, 0.8367, 0.6218], ["Ga", 0.5046, 0.0047, 0.6185], ["Ga", 0.6681, 0.3366, 0.6224], ["Ga", 0.8318, 0.6686, 0.6229], ["Ga", 0.8335, 0.1681, 0.6187], ["N", 0.1691, 0.67, 0.6069], ["N", 0.3359, 0.0057, 0.6067], ["N", 0.1646, 0.1658, 0.6072], ["N", 0.334, 0.5029, 0.609], ["N", 0.5019, 0.8369, 0.6056], ["N", 0.503, 0.3373, 0.608], ["N", 0.6671, 0.6685, 0.6076], ["N", 0.8349, 0.001, 0.6071], ["N", 0.6702, 0.1741, 0.606], ["N", 0.8334, 0.5026, 0.6071], ["N", 0.9992, 0.8347, 0.6079], ["N", 0.0031, 0.3365, 0.6063], ["Ga", 0.1692, 0.669, 0.563], ["Ga", 0.3339, 0.0017, 0.5637], ["Ga", 0.1662, 0.1657, 0.5643], ["Ga", 0.334, 0.5004, 0.5649], ["Ga", 0.5009, 0.8337, 0.5633], ["Ga", 0.5001, 0.3339, 0.5646], ["Ga", 0.6663, 0.6666, 0.5645], ["Ga", 0.8336, 0.9989, 0.564], ["Ga", 0.6669, 0.1681, 0.5633], ["Ga", 0.8309, 0.5002, 0.5632], ["Ga", 0.9992, 0.8337, 0.5645], ["Ga", 0.0009, 0.3322, 0.5627], ["N", 0.0, 0.5, 0.5497], ["N", 0.1667, 0.8333, 0.5497], ["N", 0.0, 0.0, 0.5497], ["N", 0.1667, 0.3333, 0.5497], ["N", 0.3333, 0.6667, 0.5497], ["N", 0.3333, 0.1667, 0.5497], ["N", 0.5, 0.5, 0.5497], ["N", 0.6667, 0.8333, 0.5497], ["N", 0.5, 0.0, 0.5497], ["N", 0.6667, 0.3333, 0.5497], ["N", 0.8333, 0.6667, 0.5497], ["N", 0.8333, 0.1667, 0.5497], ["Ga", 0.0, 0.5, 0.5064], ["Ga", 0.1667, 0.8333, 0.5064], ["Ga", 0.0, 0.0, 0.5064], ["Ga", 0.1667, 0.3333, 0.5064], ["Ga", 0.3333, 0.6667, 0.5064], ["Ga", 0.3333, 0.1667, 0.5064], ["Ga", 0.5, 0.5, 0.5064], ["Ga", 0.6667, 0.8333, 0.5064], ["Ga", 0.5, 0.0, 0.5064], ["Ga", 0.6667, 0.3333, 0.5064], ["Ga", 0.8333, 0.6667, 0.5064], ["Ga", 0.8333, 0.1667, 0.5064], ["N", 0.1667, 0.6667, 0.4922], ["N", 0.3333, 1.0, 0.4922], ["N", 0.1667, 0.1667, 0.4922], ["N", 0.3333, 0.5, 0.4922], ["N", 0.5, 0.8333, 0.4922], ["N", 0.5, 0.3333, 0.4922], ["N", 0.6667, 0.6667, 0.4922], ["N", 0.8333, 1.0, 0.4922], ["N", 0.6667, 0.1667, 0.4922], ["N", 0.8333, 0.5, 0.4922], ["N", 0.0, 0.8333, 0.4922], ["N", 1.0, 0.3333, 0.4922], ["Ga", 0.1667, 0.6667, 0.4489], ["Ga", 0.3333, 1.0, 0.4489], ["Ga", 0.1667, 0.1667, 0.4489], ["Ga", 0.3333, 0.5, 0.4489], ["Ga", 0.5, 0.8333, 0.4489], ["Ga", 0.5, 0.3333, 0.4489], ["Ga", 0.6667, 0.6667, 0.4489], ["Ga", 0.8333, 1.0, 0.4489], ["Ga", 0.6667, 0.1667, 0.4489], ["Ga", 0.8333, 0.5, 0.4489], ["Ga", 0.0, 0.8333, 0.4489], ["Ga", 1.0, 0.3333, 0.4489], ["N", 0.0, 0.5, 0.4347], ["N", 0.1667, 0.8333, 0.4347], ["N", 0.0, 0.0, 0.4347], ["N", 0.1667, 0.3333, 0.4347], ["N", 0.3333, 0.6667, 0.4347], ["N", 0.3333, 0.1667, 0.4347], ["N", 0.5, 0.5, 0.4347], ["N", 0.6667, 0.8333, 0.4347], ["N", 0.5, 0.0, 0.4347], ["N", 0.6667, 0.3333, 0.4347], ["N", 0.8333, 0.6667, 0.4347], ["N", 0.8333, 0.1667, 0.4347], ["Ga", 0.0, 0.5, 0.3913], ["Ga", 0.1667, 0.8333, 0.3913], ["Ga", 0.0, 0.0, 0.3913], ["Ga", 0.1667, 0.3333, 0.3913], ["Ga", 0.3333, 0.6667, 0.3913], ["Ga", 0.3333, 0.1667, 0.3913], ["Ga", 0.5, 0.5, 0.3913], ["Ga", 0.6667, 0.8333, 0.3913], ["Ga", 0.5, 0.0, 0.3913], ["Ga", 0.6667, 0.3333, 0.3913], ["Ga", 0.8333, 0.6667, 0.3913], ["Ga", 0.8333, 0.1667, 0.3913], ["N", 0.1667, 0.6667, 0.3772], ["N", 0.3333, 1.0, 0.3772], ["N", 0.1667, 0.1667, 0.3772], ["N", 0.3333, 0.5, 0.3772], ["N", 0.5, 0.8333, 0.3772], ["N", 0.5, 0.3333, 0.3772], ["N", 0.6667, 0.6667, 0.3772], ["N", 0.8333, 1.0, 0.3772], ["N", 0.6667, 0.1667, 0.3772], ["N", 0.8333, 0.5, 0.3772], ["N", 0.0, 0.8333, 0.3772], ["N", 1.0, 0.3333, 0.3772], ["H", 0.3333, 1.0, 0.3546], ["H", 0.1667, 0.1667, 0.3546], ["H", 0.3333, 0.5, 0.3546], ["H", 0.5, 0.8333, 0.3546], ["H", 0.6667, 0.6667, 0.3546], ["H", 0.6667, 0.1667, 0.3546], ["H", 0.8333, 0.5, 0.3546], ["H", 0.0, 0.8333, 0.3546], ["H", 1.0, 0.3333, 0.3546], ["Ga", 0.0007, 0.4971, 0.0009], ["Ga", 0.168, 0.8347, 0.9998], ["Ga", 0.0016, 0.9977, 0.9991], ["Ga", 0.161, 0.3273, 0.9981], ["Ga", 0.3337, 0.6642, 0.0072], ["Ga", 0.3359, 0.1697, 0.0009], ["Ga", 0.5067, 0.4964, 0.9972], ["Ga", 0.6665, 0.8257, 0.001], ["Ga", 0.4999, 0.998, 0.9997], ["Ga", 0.6695, 0.3304, 0.0008], ["Ga", 0.8353, 0.6649, 0.9971], ["Ga", 0.8307, 0.1601, 0.0004], ["N", 0.1672, 0.6653, 0.0149], ["N", 0.3352, 0.0008, 0.0138], ["N", 0.1673, 0.1666, 0.0145], ["N", 0.3349, 0.4953, 0.0117], ["N", 0.5012, 0.8311, 0.0149], ["N", 0.5033, 0.3337, 0.0148], ["N", 0.6687, 0.6616, 0.0138], ["N", 0.8327, 0.9947, 0.0139], ["N", 0.6659, 0.1611, 0.0147], ["N", 0.8357, 0.5005, 0.0139], ["N", 0.9995, 0.8302, 0.0137], ["N", 0.9975, 0.3288, 0.0142], ["Ga", 0.1652, 0.6667, 0.0584], ["Ga", 0.3337, 0.0004, 0.0573], ["Ga", 0.1665, 0.1663, 0.0572], ["Ga", 0.3338, 0.4969, 0.0573], ["Ga", 0.5019, 0.8349, 0.0584], ["Ga", 0.5006, 0.3337, 0.0575], ["Ga", 0.6674, 0.6653, 0.057], ["Ga", 0.8341, 0.9997, 0.0573], ["Ga", 0.6668, 0.1663, 0.0576], ["Ga", 0.8332, 0.5007, 0.0571], ["Ga", 0.9991, 0.8327, 0.0568], ["Ga", 0.9997, 0.3324, 0.0573], ["N", 0.0, 0.5, 0.0717], ["N", 0.1667, 0.8333, 0.0717], ["N", 0.0, 0.0, 0.0717], ["N", 0.1667, 0.3333, 0.0717], ["N", 0.3333, 0.6667, 0.0717], ["N", 0.3333, 0.1667, 0.0717], ["N", 0.5, 0.5, 0.0717], ["N", 0.6667, 0.8333, 0.0717], ["N", 0.5, 0.0, 0.0717], ["N", 0.6667, 0.3333, 0.0717], ["N", 0.8333, 0.6667, 0.0717], ["N", 0.8333, 0.1667, 0.0717], ["Ga", 0.0, 0.5, 0.115], ["Ga", 0.1667, 0.8333, 0.115], ["Ga", 0.0, 0.0, 0.115], ["Ga", 0.1667, 0.3333, 0.115], ["Ga", 0.3333, 0.6667, 0.115], ["Ga", 0.3333, 0.1667, 0.115], ["Ga", 0.5, 0.5, 0.115], ["Ga", 0.6667, 0.8333, 0.115], ["Ga", 0.5, 0.0, 0.115], ["Ga", 0.6667, 0.3333, 0.115], ["Ga", 0.8333, 0.6667, 0.115], ["Ga", 0.8333, 0.1667, 0.115], ["N", 0.1667, 0.6667, 0.1292], ["N", 0.3333, 1.0, 0.1292], ["N", 0.1667, 0.1667, 0.1292], ["N", 0.3333, 0.5, 0.1292], ["N", 0.5, 0.8333, 0.1292], ["N", 0.5, 0.3333, 0.1292], ["N", 0.6667, 0.6667, 0.1292], ["N", 0.8333, 1.0, 0.1292], ["N", 0.6667, 0.1667, 0.1292], ["N", 0.8333, 0.5, 0.1292], ["N", 0.0, 0.8333, 0.1292], ["N", 1.0, 0.3333, 0.1292], ["Ga", 0.1667, 0.6667, 0.1726], ["Ga", 0.3333, 1.0, 0.1726], ["Ga", 0.1667, 0.1667, 0.1726], ["Ga", 0.3333, 0.5, 0.1726], ["Ga", 0.5, 0.8333, 0.1726], ["Ga", 0.5, 0.3333, 0.1726], ["Ga", 0.6667, 0.6667, 0.1726], ["Ga", 0.8333, 1.0, 0.1726], ["Ga", 0.6667, 0.1667, 0.1726], ["Ga", 0.8333, 0.5, 0.1726], ["Ga", 0.0, 0.8333, 0.1726], ["Ga", 1.0, 0.3333, 0.1726], ["N", 0.0, 0.5, 0.1867], ["N", 0.1667, 0.8333, 0.1867], ["N", 0.0, 0.0, 0.1867], ["N", 0.1667, 0.3333, 0.1867], ["N", 0.3333, 0.6667, 0.1867], ["N", 0.3333, 0.1667, 0.1867], ["N", 0.5, 0.5, 0.1867], ["N", 0.6667, 0.8333, 0.1867], ["N", 0.5, 0.0, 0.1867], ["N", 0.6667, 0.3333, 0.1867], ["N", 0.8333, 0.6667, 0.1867], ["N", 0.8333, 0.1667, 0.1867], ["Ga", 0.0, 0.5, 0.2301], ["Ga", 0.1667, 0.8333, 0.2301], ["Ga", 0.0, 0.0, 0.2301], ["Ga", 0.1667, 0.3333, 0.2301], ["Ga", 0.3333, 0.6667, 0.2301], ["Ga", 0.3333, 0.1667, 0.2301], ["Ga", 0.5, 0.5, 0.2301], ["Ga", 0.6667, 0.8333, 0.2301], ["Ga", 0.5, 0.0, 0.2301], ["Ga", 0.6667, 0.3333, 0.2301], ["Ga", 0.8333, 0.6667, 0.2301], ["Ga", 0.8333, 0.1667, 0.2301], ["N", 0.1667, 0.6667, 0.2443], ["N", 0.3333, 1.0, 0.2443], ["N", 0.1667, 0.1667, 0.2443], ["N", 0.3333, 0.5, 0.2443], ["N", 0.5, 0.8333, 0.2443], ["N", 0.5, 0.3333, 0.2443], ["N", 0.6667, 0.6667, 0.2443], ["N", 0.8333, 1.0, 0.2443], ["N", 0.6667, 0.1667, 0.2443], ["N", 0.8333, 0.5, 0.2443], ["N", 0.0, 0.8333, 0.2443], ["N", 1.0, 0.3333, 0.2443], ["H", 0.3333, 1.0, 0.2669], ["H", 0.1667, 0.1667, 0.2669], ["H", 0.3333, 0.5, 0.2669], ["H", 0.5, 0.8333, 0.2669], ["H", 0.6667, 0.6667, 0.2669], ["H", 0.6667, 0.1667, 0.2669], ["H", 0.8333, 0.5, 0.2669], ["H", 0.0, 0.8333, 0.2669], ["H", 1.0, 0.3333, 0.2669], ["O", 0.868, 0.9255, 0.8354], ["Zr", 0.1644, 0.1665, 0.9356], ["O", 0.0647, 0.8858, 0.8638], ["O", 0.8325, 0.1611, 0.7139], ["Zr", 0.5269, 0.3142, 0.9337], ["O", 0.0073, 0.4979, 0.96], ["O", 0.5391, 0.4971, 0.9568], ["Zr", 0.5788, 0.0911, 0.8725], ["O", 0.0393, 0.4525, 0.7275], ["O", 0.9869, 0.9924, 0.665], ["O", 0.6739, 0.6838, 0.7137], ["O", 0.7253, 0.9857, 0.7941], ["Sc", 0.9229, 0.1102, 0.8062], ["O", 0.6238, 0.9126, 0.8539], ["Zr", 0.0225, 0.8737, 0.8199], ["O", 0.2859, 0.1372, 0.7471], ["O", 0.1645, 0.7891, 0.8236], ["Zr", 0.2395, 0.0774, 0.8754], ["O", 0.2756, 0.6469, 0.863], ["O", 0.84, 0.1787, 0.6592], ["O", 0.663, 0.3143, 0.9609], ["O", 0.1315, 0.3101, 0.9578], ["Zr", 0.8045, 0.4823, 0.8706], ["Zr", 0.1364, 0.7398, 0.8698], ["O", 0.0069, 0.5232, 0.8534], ["O", 0.2131, 0.0531, 0.8256], ["O", 0.0618, 0.1029, 0.8933], ["Zr", 0.2376, 0.583, 0.7357], ["O", 0.8379, 0.6562, 0.6631], ["O", 0.1438, 0.2303, 0.717], ["O", 0.3326, 0.5132, 0.7041], ["Zr", 0.9365, 0.3277, 0.9325], ["O", 0.5133, 0.6271, 0.84], ["O", 0.1969, 0.7297, 0.9118], ["O", 0.9613, 0.2055, 0.8457], ["O", 0.9001, 0.6478, 0.7147], ["Zr", 0.1787, 0.2331, 0.7632], ["O", 0.3306, 0.9484, 0.8753], ["O", 0.38, 0.0119, 0.7728], ["O", 0.9906, 0.2437, 0.7715], ["O", 0.647, 0.826, 0.6615], ["Sc", 0.6752, 0.6646, 0.9317], ["O", 0.7155, 0.2765, 0.8598], ["O", 0.7723, 0.1143, 0.8996], ["O", 0.6369, 0.4716, 0.8402], ["O", 0.4993, 0.3556, 0.7148], ["O", 0.5054, 0.5087, 0.6649], ["Zr", 0.3405, 0.5128, 0.8084], ["Zr", 0.6673, 0.9686, 0.9353], ["O", 0.418, 0.7738, 0.7165], ["Zr", 0.5162, 0.6879, 0.6897], ["O", 0.0788, 0.364, 0.902], ["Zr", 0.6594, 0.8026, 0.8172], ["Zr", 0.8695, 0.307, 0.7492], ["O", 0.1979, 0.8388, 0.7143], ["O", 0.2862, 0.4033, 0.8499], ["O", 0.1751, 0.8199, 0.96], ["Zr", 0.6836, 0.179, 0.6865], ["Zr", 0.7276, 0.5065, 0.7966], ["O", 0.4959, 0.9662, 0.9593], ["Zr", 0.1779, 0.9109, 0.7519], ["Sc", 0.0139, 0.8166, 0.6872], ["O", 0.7216, 0.3304, 0.7193], ["Zr", 0.8304, 0.7401, 0.7461], ["O", 0.6506, 0.8057, 0.9599], ["Zr", 0.5132, 0.2083, 0.7432], ["Zr", 0.3605, 0.8794, 0.6861], ["O", 0.8942, 0.6361, 0.8244], ["Zr", 0.4762, 0.439, 0.8708], ["Zr", 0.4084, 0.1785, 0.8134], ["O", 0.4291, 0.2301, 0.8556], ["O", 0.3573, 0.7175, 0.6615], ["O", 0.8737, 0.4446, 0.7839], ["O", 0.1419, 0.3062, 0.6622], ["O", 0.4938, 0.0692, 0.7108], ["O", 0.4739, 0.7586, 0.7957], ["O", 0.0466, 0.0467, 0.7865], ["O", 0.8139, 0.1442, 0.9587], ["O", 0.6548, 0.1465, 0.7626], ["Zr", 0.0622, 0.6087, 0.8017], ["O", 0.1924, 0.6962, 0.7659], ["O", 0.2161, 0.0125, 0.918], ["Zr", 0.4679, 0.7359, 0.8768], ["O", 0.5003, 0.6028, 0.8995], ["O", 0.7353, 0.711, 0.7898], ["O", 0.5592, 0.3091, 0.7847], ["O", 0.8423, 0.6713, 0.9555], ["O", 0.0062, 0.7791, 0.7764], ["Zr", 0.3317, 0.3332, 0.6906], ["Zr", 0.3338, 0.9254, 0.927], ["O", 0.513, 0.0642, 0.8249], ["O", 0.689, 0.3462, 0.6637], ["O", 0.5243, 0.024, 0.659], ["O", 0.4987, 0.8914, 0.9061], ["O", 0.64, 0.471, 0.9008], ["O", 0.3455, 0.1996, 0.9602], ["O", 0.7185, 0.5321, 0.7522], ["O", 0.5137, 0.1427, 0.9105], ["O", 0.7491, 0.8652, 0.9066], ["O", 0.3475, 0.2858, 0.9031], ["Sc", 0.004, 0.6551, 0.9351], ["O", 0.9451, 0.6642, 0.8927], ["Zr", 0.7084, 0.5067, 0.6988], ["Zr", 0.1059, 0.4075, 0.86], ["Zr", 0.9848, 0.1553, 0.6864], ["O", 0.1545, 0.4899, 0.8126], ["O", 0.0058, 0.9093, 0.7266], ["O", 0.2802, 0.4681, 0.7633], ["O", 0.1829, 0.8475, 0.6606], ["Zr", 0.5323, 0.9746, 0.7887], ["O", 0.0226, 0.016, 0.9593], ["Zr", 0.8692, 0.022, 0.8775], ["O", 0.3239, 0.319, 0.7979], ["O", 0.3291, 0.1991, 0.6618], ["O", 0.8555, 0.4165, 0.9101]]}, "structure_after_r2scan": {"lattice_angstrom": [[9.567, 5.524, 0.0], [-9.567, 5.524, 0.0], [0.0, 0.0, 45.15]], "sites_fractional": [["Ga", 0.0005, 0.5024, 0.6139], ["Ga", 0.1687, 0.8383, 0.6207], ["Ga", 0.9993, 0.0013, 0.6226], ["Ga", 0.166, 0.3322, 0.6223], ["Ga", 0.3374, 0.6752, 0.6228], ["Ga", 0.333, 0.1705, 0.6234], ["Ga", 0.5012, 0.5036, 0.6233], ["Ga", 0.6659, 0.8361, 0.622], ["Ga", 0.5035, 0.0036, 0.6194], ["Ga", 0.6675, 0.337, 0.6224], ["Ga", 0.8318, 0.6688, 0.6224], ["Ga", 0.8323, 0.1678, 0.6189], ["N", 0.1683, 0.6699, 0.6071], ["N", 0.3354, 0.0055, 0.6073], ["N", 0.1654, 0.1665, 0.6073], ["N", 0.3324, 0.5031, 0.609], ["N", 0.5012, 0.8367, 0.606], ["N", 0.5016, 0.3373, 0.6083], ["N", 0.6664, 0.6681, 0.6076], ["N", 0.834, 0.0011, 0.6071], ["N", 0.6685, 0.1731, 0.6063], ["N", 0.8333, 0.5027, 0.6069], ["N", 0.9994, 0.835, 0.6078], ["N", 0.0021, 0.3359, 0.6065], ["Ga", 0.1693, 0.669, 0.5633], ["Ga", 0.3339, 0.0019, 0.5642], ["Ga", 0.1665, 0.166, 0.5645], ["Ga", 0.3336, 0.5006, 0.5651], ["Ga", 0.5007, 0.8337, 0.5637], ["Ga", 0.4997, 0.3338, 0.5649], ["Ga", 0.6661, 0.6666, 0.5646], ["Ga", 0.8334, 0.9989, 0.5641], ["Ga", 0.6665, 0.1677, 0.5635], ["Ga", 0.8311, 0.5003, 0.5633], ["Ga", 0.9995, 0.8338, 0.5645], ["Ga", 0.0009, 0.3322, 0.563], ["N", 0.0, 0.5, 0.5497], ["N", 0.1667, 0.8333, 0.5497], ["N", 0.0, 0.0, 0.5497], ["N", 0.1667, 0.3333, 0.5497], ["N", 0.3333, 0.6667, 0.5497], ["N", 0.3333, 0.1667, 0.5497], ["N", 0.5, 0.5, 0.5497], ["N", 0.6667, 0.8333, 0.5497], ["N", 0.5, 0.0, 0.5497], ["N", 0.6667, 0.3333, 0.5497], ["N", 0.8333, 0.6667, 0.5497], ["N", 0.8333, 0.1667, 0.5497], ["Ga", 0.0, 0.5, 0.5064], ["Ga", 0.1667, 0.8333, 0.5064], ["Ga", 0.0, 0.0, 0.5064], ["Ga", 0.1667, 0.3333, 0.5064], ["Ga", 0.3333, 0.6667, 0.5064], ["Ga", 0.3333, 0.1667, 0.5064], ["Ga", 0.5, 0.5, 0.5064], ["Ga", 0.6667, 0.8333, 0.5064], ["Ga", 0.5, 0.0, 0.5064], ["Ga", 0.6667, 0.3333, 0.5064], ["Ga", 0.8333, 0.6667, 0.5064], ["Ga", 0.8333, 0.1667, 0.5064], ["N", 0.1667, 0.6667, 0.4922], ["N", 0.3333, 1.0, 0.4922], ["N", 0.1667, 0.1667, 0.4922], ["N", 0.3333, 0.5, 0.4922], ["N", 0.5, 0.8333, 0.4922], ["N", 0.5, 0.3333, 0.4922], ["N", 0.6667, 0.6667, 0.4922], ["N", 0.8333, 1.0, 0.4922], ["N", 0.6667, 0.1667, 0.4922], ["N", 0.8333, 0.5, 0.4922], ["N", 0.0, 0.8333, 0.4922], ["N", 1.0, 0.3333, 0.4922], ["Ga", 0.1667, 0.6667, 0.4489], ["Ga", 0.3333, 1.0, 0.4489], ["Ga", 0.1667, 0.1667, 0.4489], ["Ga", 0.3333, 0.5, 0.4489], ["Ga", 0.5, 0.8333, 0.4489], ["Ga", 0.5, 0.3333, 0.4489], ["Ga", 0.6667, 0.6667, 0.4489], ["Ga", 0.8333, 1.0, 0.4489], ["Ga", 0.6667, 0.1667, 0.4489], ["Ga", 0.8333, 0.5, 0.4489], ["Ga", 0.0, 0.8333, 0.4489], ["Ga", 1.0, 0.3333, 0.4489], ["N", 0.0, 0.5, 0.4347], ["N", 0.1667, 0.8333, 0.4347], ["N", 0.0, 0.0, 0.4347], ["N", 0.1667, 0.3333, 0.4347], ["N", 0.3333, 0.6667, 0.4347], ["N", 0.3333, 0.1667, 0.4347], ["N", 0.5, 0.5, 0.4347], ["N", 0.6667, 0.8333, 0.4347], ["N", 0.5, 0.0, 0.4347], ["N", 0.6667, 0.3333, 0.4347], ["N", 0.8333, 0.6667, 0.4347], ["N", 0.8333, 0.1667, 0.4347], ["Ga", 0.0, 0.5, 0.3913], ["Ga", 0.1667, 0.8333, 0.3913], ["Ga", 0.0, 0.0, 0.3913], ["Ga", 0.1667, 0.3333, 0.3913], ["Ga", 0.3333, 0.6667, 0.3913], ["Ga", 0.3333, 0.1667, 0.3913], ["Ga", 0.5, 0.5, 0.3913], ["Ga", 0.6667, 0.8333, 0.3913], ["Ga", 0.5, 0.0, 0.3913], ["Ga", 0.6667, 0.3333, 0.3913], ["Ga", 0.8333, 0.6667, 0.3913], ["Ga", 0.8333, 0.1667, 0.3913], ["N", 0.1667, 0.6667, 0.3772], ["N", 0.3333, 1.0, 0.3772], ["N", 0.1667, 0.1667, 0.3772], ["N", 0.3333, 0.5, 0.3772], ["N", 0.5, 0.8333, 0.3772], ["N", 0.5, 0.3333, 0.3772], ["N", 0.6667, 0.6667, 0.3772], ["N", 0.8333, 1.0, 0.3772], ["N", 0.6667, 0.1667, 0.3772], ["N", 0.8333, 0.5, 0.3772], ["N", 0.0, 0.8333, 0.3772], ["N", 1.0, 0.3333, 0.3772], ["H", 0.3333, 1.0, 0.3546], ["H", 0.1667, 0.1667, 0.3546], ["H", 0.3333, 0.5, 0.3546], ["H", 0.5, 0.8333, 0.3546], ["H", 0.6667, 0.6667, 0.3546], ["H", 0.6667, 0.1667, 0.3546], ["H", 0.8333, 0.5, 0.3546], ["H", 0.0, 0.8333, 0.3546], ["H", 1.0, 0.3333, 0.3546], ["Ga", 0.9994, 0.4963, 0.0012], ["Ga", 0.1668, 0.8335, 0.9996], ["Ga", 0.0004, 0.9976, 0.999], ["Ga", 0.1589, 0.3265, 0.9982], ["Ga", 0.3325, 0.6642, 0.0067], ["Ga", 0.3337, 0.1697, 0.0009], ["Ga", 0.5052, 0.4963, 0.9972], ["Ga", 0.6657, 0.826, 0.0008], ["Ga", 0.4987, 0.9978, 0.9996], ["Ga", 0.6673, 0.33, 0.0009], ["Ga", 0.8343, 0.6646, 0.9971], ["Ga", 0.8292, 0.1601, 0.0009], ["N", 0.1663, 0.6647, 0.015], ["N", 0.3339, 0.0007, 0.0137], ["N", 0.1654, 0.166, 0.0146], ["N", 0.3333, 0.4951, 0.0118], ["N", 0.5003, 0.8308, 0.0148], ["N", 0.5014, 0.3335, 0.0149], ["N", 0.6677, 0.6617, 0.0138], ["N", 0.8317, 0.9946, 0.0141], ["N", 0.6642, 0.1611, 0.0149], ["N", 0.8342, 0.5, 0.0139], ["N", 0.9989, 0.8303, 0.0136], ["N", 0.9961, 0.3282, 0.0146], ["Ga", 0.1652, 0.6667, 0.0583], ["Ga", 0.3335, 0.0005, 0.0571], ["Ga", 0.1662, 0.1663, 0.0572], ["Ga", 0.3336, 0.4969, 0.057], ["Ga", 0.5017, 0.8349, 0.0582], ["Ga", 0.5003, 0.3336, 0.0574], ["Ga", 0.6674, 0.6654, 0.0568], ["Ga", 0.8339, 0.9995, 0.0572], ["Ga", 0.6664, 0.1662, 0.0576], ["Ga", 0.833, 0.5008, 0.057], ["Ga", 0.999, 0.8327, 0.0567], ["Ga", 0.9995, 0.3324, 0.0575], ["N", 0.0, 0.5, 0.0717], ["N", 0.1667, 0.8333, 0.0717], ["N", 0.0, 0.0, 0.0717], ["N", 0.1667, 0.3333, 0.0717], ["N", 0.3333, 0.6667, 0.0717], ["N", 0.3333, 0.1667, 0.0717], ["N", 0.5, 0.5, 0.0717], ["N", 0.6667, 0.8333, 0.0717], ["N", 0.5, 0.0, 0.0717], ["N", 0.6667, 0.3333, 0.0717], ["N", 0.8333, 0.6667, 0.0717], ["N", 0.8333, 0.1667, 0.0717], ["Ga", 0.0, 0.5, 0.115], ["Ga", 0.1667, 0.8333, 0.115], ["Ga", 0.0, 0.0, 0.115], ["Ga", 0.1667, 0.3333, 0.115], ["Ga", 0.3333, 0.6667, 0.115], ["Ga", 0.3333, 0.1667, 0.115], ["Ga", 0.5, 0.5, 0.115], ["Ga", 0.6667, 0.8333, 0.115], ["Ga", 0.5, 0.0, 0.115], ["Ga", 0.6667, 0.3333, 0.115], ["Ga", 0.8333, 0.6667, 0.115], ["Ga", 0.8333, 0.1667, 0.115], ["N", 0.1667, 0.6667, 0.1292], ["N", 0.3333, 1.0, 0.1292], ["N", 0.1667, 0.1667, 0.1292], ["N", 0.3333, 0.5, 0.1292], ["N", 0.5, 0.8333, 0.1292], ["N", 0.5, 0.3333, 0.1292], ["N", 0.6667, 0.6667, 0.1292], ["N", 0.8333, 1.0, 0.1292], ["N", 0.6667, 0.1667, 0.1292], ["N", 0.8333, 0.5, 0.1292], ["N", 0.0, 0.8333, 0.1292], ["N", 1.0, 0.3333, 0.1292], ["Ga", 0.1667, 0.6667, 0.1726], ["Ga", 0.3333, 1.0, 0.1726], ["Ga", 0.1667, 0.1667, 0.1726], ["Ga", 0.3333, 0.5, 0.1726], ["Ga", 0.5, 0.8333, 0.1726], ["Ga", 0.5, 0.3333, 0.1726], ["Ga", 0.6667, 0.6667, 0.1726], ["Ga", 0.8333, 1.0, 0.1726], ["Ga", 0.6667, 0.1667, 0.1726], ["Ga", 0.8333, 0.5, 0.1726], ["Ga", 0.0, 0.8333, 0.1726], ["Ga", 1.0, 0.3333, 0.1726], ["N", 0.0, 0.5, 0.1867], ["N", 0.1667, 0.8333, 0.1867], ["N", 0.0, 0.0, 0.1867], ["N", 0.1667, 0.3333, 0.1867], ["N", 0.3333, 0.6667, 0.1867], ["N", 0.3333, 0.1667, 0.1867], ["N", 0.5, 0.5, 0.1867], ["N", 0.6667, 0.8333, 0.1867], ["N", 0.5, 0.0, 0.1867], ["N", 0.6667, 0.3333, 0.1867], ["N", 0.8333, 0.6667, 0.1867], ["N", 0.8333, 0.1667, 0.1867], ["Ga", 0.0, 0.5, 0.2301], ["Ga", 0.1667, 0.8333, 0.2301], ["Ga", 0.0, 0.0, 0.2301], ["Ga", 0.1667, 0.3333, 0.2301], ["Ga", 0.3333, 0.6667, 0.2301], ["Ga", 0.3333, 0.1667, 0.2301], ["Ga", 0.5, 0.5, 0.2301], ["Ga", 0.6667, 0.8333, 0.2301], ["Ga", 0.5, 0.0, 0.2301], ["Ga", 0.6667, 0.3333, 0.2301], ["Ga", 0.8333, 0.6667, 0.2301], ["Ga", 0.8333, 0.1667, 0.2301], ["N", 0.1667, 0.6667, 0.2443], ["N", 0.3333, 1.0, 0.2443], ["N", 0.1667, 0.1667, 0.2443], ["N", 0.3333, 0.5, 0.2443], ["N", 0.5, 0.8333, 0.2443], ["N", 0.5, 0.3333, 0.2443], ["N", 0.6667, 0.6667, 0.2443], ["N", 0.8333, 1.0, 0.2443], ["N", 0.6667, 0.1667, 0.2443], ["N", 0.8333, 0.5, 0.2443], ["N", 0.0, 0.8333, 0.2443], ["N", 1.0, 0.3333, 0.2443], ["H", 0.3333, 1.0, 0.2669], ["H", 0.1667, 0.1667, 0.2669], ["H", 0.3333, 0.5, 0.2669], ["H", 0.5, 0.8333, 0.2669], ["H", 0.6667, 0.6667, 0.2669], ["H", 0.6667, 0.1667, 0.2669], ["H", 0.8333, 0.5, 0.2669], ["H", 0.0, 0.8333, 0.2669], ["H", 1.0, 0.3333, 0.2669], ["O", 0.8709, 0.9289, 0.8336], ["Zr", 0.16, 0.165, 0.9348], ["O", 0.0623, 0.8811, 0.8638], ["O", 0.8261, 0.1602, 0.7142], ["Zr", 0.5207, 0.3089, 0.9337], ["O", 0.007, 0.4926, 0.9608], ["O", 0.5362, 0.4974, 0.9569], ["Zr", 0.567, 0.0861, 0.8716], ["O", 0.0343, 0.4529, 0.7264], ["O", 0.9854, 0.9914, 0.6642], ["O", 0.6702, 0.6859, 0.7136], ["O", 0.7228, 0.9984, 0.7951], ["Sc", 0.926, 0.1122, 0.8057], ["O", 0.6271, 0.9161, 0.8546], ["Zr", 0.0232, 0.8696, 0.8198], ["O", 0.2977, 0.1774, 0.7414], ["O", 0.163, 0.7849, 0.8237], ["Zr", 0.2359, 0.0746, 0.8753], ["O", 0.2772, 0.646, 0.8636], ["O", 0.8363, 0.177, 0.6593], ["O", 0.6558, 0.3112, 0.9613], ["O", 0.1249, 0.3061, 0.9582], ["Zr", 0.8027, 0.4774, 0.8721], ["Zr", 0.1334, 0.737, 0.8698], ["O", 0.0042, 0.5202, 0.854], ["O", 0.2056, 0.0572, 0.8264], ["O", 0.0571, 0.0951, 0.893], ["Zr", 0.2327, 0.5857, 0.7352], ["O", 0.8376, 0.6589, 0.6627], ["O", 0.1312, 0.2366, 0.7171], ["O", 0.3349, 0.5103, 0.7062], ["Zr", 0.9385, 0.3221, 0.9331], ["O", 0.5172, 0.633, 0.8397], ["O", 0.1902, 0.7235, 0.9118], ["O", 0.9618, 0.2041, 0.8456], ["O", 0.9027, 0.6602, 0.715], ["Zr", 0.1797, 0.2574, 0.7626], ["O", 0.3256, 0.9447, 0.8754], ["O", 0.3701, 0.0341, 0.7734], ["O", 0.9889, 0.2529, 0.7725], ["O", 0.6447, 0.8246, 0.6615], ["Sc", 0.6739, 0.6634, 0.9318], ["O", 0.7135, 0.2706, 0.8621], ["O", 0.7788, 0.1157, 0.9014], ["O", 0.6409, 0.4723, 0.8415], ["O", 0.5117, 0.3709, 0.713], ["O", 0.4962, 0.5095, 0.6646], ["Zr", 0.3427, 0.5184, 0.8093], ["Zr", 0.6652, 0.9691, 0.935], ["O", 0.4084, 0.7753, 0.7168], ["Zr", 0.5101, 0.686, 0.6894], ["O", 0.0787, 0.354, 0.9025], ["Zr", 0.6582, 0.8116, 0.8163], ["Zr", 0.8669, 0.3111, 0.749], ["O", 0.1999, 0.8697, 0.716], ["O", 0.2896, 0.4057, 0.851], ["O", 0.1731, 0.8145, 0.9602], ["Zr", 0.6815, 0.1812, 0.6867], ["Zr", 0.7271, 0.5108, 0.7966], ["O", 0.4925, 0.9639, 0.9594], ["Zr", 0.1653, 0.9575, 0.75], ["Sc", 0.0106, 0.8246, 0.6866], ["O", 0.7245, 0.3369, 0.7191], ["Zr", 0.825, 0.7437, 0.7459], ["O", 0.6513, 0.8074, 0.9599], ["Zr", 0.5178, 0.2264, 0.7428], ["Zr", 0.3553, 0.8863, 0.6876], ["O", 0.8966, 0.6414, 0.8228], ["Zr", 0.4771, 0.4363, 0.8708], ["Zr", 0.4009, 0.1798, 0.8127], ["O", 0.4293, 0.2248, 0.8558], ["O", 0.3519, 0.7175, 0.6624], ["O", 0.8699, 0.4441, 0.7842], ["O", 0.1395, 0.3025, 0.6625], ["O", 0.4931, 0.0786, 0.7113], ["O", 0.4752, 0.7684, 0.7953], ["O", 0.0623, 0.0627, 0.7824], ["O", 0.8096, 0.1427, 0.9597], ["O", 0.6499, 0.1534, 0.7623], ["Zr", 0.0601, 0.6002, 0.8029], ["O", 0.1884, 0.6738, 0.7684], ["O", 0.2155, 0.0123, 0.9184], ["Zr", 0.4704, 0.7344, 0.877], ["O", 0.5018, 0.5999, 0.8994], ["O", 0.733, 0.7156, 0.7894], ["O", 0.5559, 0.3171, 0.7851], ["O", 0.8394, 0.6667, 0.9558], ["O", 0.0137, 0.8003, 0.7744], ["Zr", 0.3277, 0.3279, 0.6925], ["Zr", 0.328, 0.92, 0.9271], ["O", 0.5078, 0.0644, 0.8241], ["O", 0.6907, 0.349, 0.6634], ["O", 0.5204, 0.0231, 0.6599], ["O", 0.4961, 0.8901, 0.9059], ["O", 0.6375, 0.4643, 0.9017], ["O", 0.3396, 0.2016, 0.9605], ["O", 0.7211, 0.5361, 0.7523], ["O", 0.5087, 0.1381, 0.9109], ["O", 0.7437, 0.8623, 0.9061], ["O", 0.3446, 0.2832, 0.9029], ["Sc", 0.9961, 0.6433, 0.9344], ["O", 0.9392, 0.6637, 0.8924], ["Zr", 0.7141, 0.5138, 0.6979], ["Zr", 0.1058, 0.404, 0.8605], ["Zr", 0.9778, 0.1511, 0.6866], ["O", 0.1513, 0.4815, 0.8143], ["O", 0.9897, 0.9247, 0.7243], ["O", 0.2824, 0.4782, 0.7644], ["O", 0.1778, 0.8442, 0.6611], ["Zr", 0.5251, 0.981, 0.787], ["O", 0.0192, 0.0162, 0.9592], ["Zr", 0.8646, 0.0198, 0.877], ["O", 0.3233, 0.3244, 0.7985], ["O", 0.3281, 0.196, 0.6631], ["O", 0.8661, 0.4246, 0.9117]]}, "definitions": "The barrier for holes is the channel's valence edge less the insulator's, and that for electrons is the insulator's conduction edge less the channel's. By our own rule, the glass's valence edge passes over one filled level for every 20 anions, which in oxides usually puts it 0.2 to 0.7 eV under the highest, and with nitrogen can put it further. Its conduction edge passes over up to as many empty levels that are spread over fewer than ten atoms.", "run_times": ["r²SCAN and HSE06 on the channel's crystal (4 atoms): 11 s on 16 vCPUs (Intel Xeon).", "melt, quench and vibrations of the glass with PET-MAD, 6 runs (103 atoms): 1,187 to 2,094 s each on 4 vCPUs (AMD EPYC, Intel Xeon).", "r²SCAN relaxation of the glass in the DFT code, 6 runs (103 atoms): 127 to 1,680 s each on 16 vCPUs (AMD EPYC, Intel Xeon).", "levels of the glass in the DFT code, once with HSE06 and twice with dielectric-dependent PBE0, 6 runs (103 atoms): 206 to 635 s each on 16 vCPUs (AMD EPYC, Intel Xeon).", "melt and quench of the insulator on the channel with PET-MAD, 10 runs (283 atoms): 643 to 2,051 s each on 16 vCPUs (AMD EPYC, Intel Xeon).", "r²SCAN relaxation of the stack in the DFT code, 10 runs (373 atoms): 354 to 1,559 s each on 16 vCPUs (AMD EPYC, Intel Xeon)."]}